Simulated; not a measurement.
{"formula": "KPbPSe4", "space_group": "P2_1/m", "property": "orbital make-up of the electronic states", "method": {"name": "r²SCAN+rVV10, with Löwdin's projections of the states", "program": "our DFT code", "known_error": "In our tests on 61 crystals, our DFT code and VASP agreed within 0.05 eV on a centre and 1 point on a share nine times in ten, but another choice of orbitals often changes a share by 10 to 60% of itself, and typically moves a centre by 0.1 eV, or by 0.3 for an early metal's d and 0.7 for a metal's p."}, "notes": ["Our DFT code projects the states on free atoms' orbitals, made orthogonal by Löwdin's method, and our own script averages over energy, so counts and shares are approximate.", "A shell's centre is the mean energy of the middle 80% of its filled states, over all its element's atoms, and its marks are the means around their 10% and 90% points. Its count includes its share of the bonds, so a formally empty shell has one too.", "Energies are from the valence-band top, and states are counted down to −17 eV. A shell may have gaps between its marks, so its centre is a mean and needn't be a level. Weight in a distant band can pull a mark far out, and the centre too.", "The shares of the highest filled and the lowest empty state are means over any states that are degenerate with them. Those within 0.3 eV can differ, since a flatter band nearby can outweigh that state.", "The rest of the states lies in shells that aren't named, such as most elements' outer s, or in no orbital, as between the atoms. Most metals' empty p shells aren't projected on, so their neighbours' counts and shares take in part of that weight.", "These states are calculated without spin–orbit coupling, which would split Pb 6p and Se 4p.", "The remaining notes are on the crystal's structure and ground state.", "With spin–orbit coupling a gap in r²SCAN+rVV10 is usually too narrow, so it needn't be nearer the real one than the gap without."], "caution": "The crystal's structure or ground state is in some doubt; see the notes after the results.", "structure": {"cell": {"a": 6.878, "b": 6.924, "c": 8.835, "beta": 107.68}, "sites": [["K", "2e", 0.2245, 0.25, 0.431], ["Pb", "2e", 0.2602, 0.25, 0.951], ["P", "2e", 0.7014, 0.25, 0.806], ["Se", "2e", 0.8815, 0.25, 0.0606], ["Se", "2e", 0.8965, 0.25, 0.6493], ["Se", "4f", 0.4966, 0.5023, 0.7569]], "relaxed_in": "r²SCAN+rVV10", "starting_structure": "a calculated one from the Open Quantum Materials Database"}, "values": {"filled_shells": {"K 3p": {"electrons_per_atom": 6.0, "centre_eV": -13.43, "lower_mark_eV": -13.5, "upper_mark_eV": -13.2}, "Pb 6s": {"electrons_per_atom": 2.0, "centre_eV": -6.83, "lower_mark_eV": -8.6, "upper_mark_eV": -1.3}, "Pb 6p": {"electrons_per_atom": 1.5, "centre_eV": null, "lower_mark_eV": null, "upper_mark_eV": -1.2}, "P 3p": {"electrons_per_atom": 2.9, "centre_eV": null, "lower_mark_eV": null, "upper_mark_eV": -4.0}, "Se 4p": {"electrons_per_atom": 4.6, "centre_eV": -1.95, "lower_mark_eV": -5.6, "upper_mark_eV": -0.3}}, "shares_within_0.3_eV_of_the_valence_band_top_percent": {"Se 4p": 91, "Pb 6s": 5, "Pb 6p": 1, "P 3p": 1, "the rest": 2}, "shares_within_0.3_eV_of_the_conduction_band_bottom_percent": {"Se 4p": 47, "Pb 6p": 14, "P 3p": 3, "the rest": 36}, "shares_of_the_highest_filled_state_percent": {"Se 4p": 98, "the rest": 2}, "shares_of_the_lowest_empty_state_percent": {"Se 4p": 37, "Pb 6p": 29, "P 3p": 3, "the rest": 30}}, "ground_state": {"method": "r²SCAN+rVV10", "program": "our DFT code", "energy_above_hull_meV_per_atom": 0, "magnetic_order": "none"}, "notes_on_the_results": {"notes": ["Part of Pb 6p lies far down, among the s bands, which pull its lower mark down to −11.5 eV, and can pull its centre too, which comes out at −3.17 eV, so neither is given as a value.", "Part of P 3p lies far down, among the s bands, which pull its lower mark down to −12.7 eV, and can pull its centre too, which comes out at −6.51 eV, so neither is given as a value.", "The highest energy at which K 3p holds most of the states is −13.34 eV, and the next band begins 0.50 eV above that.", "The remaining notes are on the crystal's structure and ground state.", "Spin–orbit coupling narrows the gap in r²SCAN+rVV10 little, if at all. In our tests on such compounds of Pb, Bi or Po, that gap was typically 20 to 30% narrower than HSE06's, which may itself be too wide."]}, "run_times": {"this_property": ["Our DFT code, r²SCAN+rVV10 single point with density of states (14 atoms, 48 k-points, 504-point k-mesh for the density of states): 61 s on 16 vCPUs (Intel Xeon)."]}}